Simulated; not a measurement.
{"formula": "Mg2CuZn3", "space_group": "R-3m", "property": "optical response and colour of a metal", "method": {"name": "r²SCAN", "program": "dft", "known_error": "In our tests on 21 metals, its reflectance near 633 nm missed the measured one by 4 percentage points in the median, but by 19 to 28 in copper, TiN and AuAl₂, and in an earlier test by 38 in VN."}, "notes": ["The spectrum is that of independent particles, without local fields or spin–orbit coupling. The free electrons' damping isn't calculated, but taken as 0.1 eV. The transitions between bands are smeared by 0.1 eV, and their lifetimes, which would smooth peaks and dips, are left out.", "A reflectance is a flat surface's at normal incidence, and the colour is that of its mirror reflection in daylight. They and ε are means over polarisations. The film is free-standing and has that mean ε, and the sunlight is AM1.5G. The sphere is far smaller than the wavelength, and a value for a range is a mean over photon energy. The dip is the lowest clear local minimum from 390 to 750 nm, and its place is only rough.", "The lowest plasmon is taken as the first energy at which ε₁ rises through zero with an ε₂ under 2, or under 5 if that zero is sharp. The strongest peak of energy loss can lie far higher. Over 8 eV ε₁ often grazes zero, so the plasmon can be many eV wide, and another zero could have counted. Its energy hasn't been tested against measurement."], "values": {"unscreened_plasma_energy_of_free_electrons_eV": 6.51, "least_unscreened_plasma_energy_over_polarisations_eV": 6.41, "polarisation_of_plasmon_and_onset": "none, as they are those of the mean ε", "lowest_plasmon_eV": 12.21, "interband_onset_eV": null, "reflectance_percent": {"450 nm": 76, "550 nm": 73, "633 nm": 74, "650 nm": 74}, "permittivity_at_633_nm": {"ε1": -21, "ε2": 31}, "dip_in_reflectance": {"wavelength_nm": 500, "reflectance_percent": 71}, "interband_ε2": {"0.5 eV": 33, "0.75 eV": 42, "1 eV": 60, "1.25 eV": 58, "1.5 eV": 40, "2 eV": 29, "3 eV": 11, "5 eV": 2.9}, "plasmonic_quality_−ε1/ε2_at_633_nm": 0.68, "colour_CIELAB": {"L*": 89, "a*": 2, "b*": -2, "C*": 2}, "sunlight_absorbed_by_an_opaque_piece_percent": 26, "daylight_through_a_10_nm_film_percent": 14, "width_of_hyperbolic_range_eV": 0.0, "absorption_of_a_small_sphere_in_water_um2_per_um3": {"400 to 700 nm": 8.8, "700 to 1350 nm": 2.7}, "mean_interband_ε2_from_800_to_2500_nm": 49}, "structure": {"cell": {"a": 5.074, "c": 12.408}, "sites": [["Mg", "6c", 0, 0, 0.3735], ["Cu", "3a", 0, 0, 0], ["Zn", "9d", 0.5, 0, 0.5]], "relaxed_in": "r²SCAN", "starting_structure": "a calculated one from the Alexandria database"}, "ground_state": {"method": "r²SCAN", "program": "dft", "energy_above_hull_meV_per_atom": 0, "magnetic_order": "none"}, "notes_on_the_results": {"notes": ["The free electrons' plasma energy is 6.51 eV (6.6 across c and 6.4 along c). With the transitions between bands, the lowest plasmon lies at 12.21 eV, where the mean ε₁ rises through zero and ε₂, with the free electrons' part, is 0.65.", "Up to 8 eV, the mean ε₂ of the transitions between bands has a local peak of 66 at 1.1 eV. It is already over 1 at 0.3 eV, the lowest energy that is looked at, so no onset is given. A clear window, in which it stays under 1 just above the plasmon, is looked for only where the plasmon lies under 5 eV.", "The absorption of a small sphere of it in water has no strong, clear peak between 0.5 and 5 eV, but rises to 124 μm² per μm³ by 5 eV. The sphere's plasmon needs ε₁ near −3.5 and a small ε₂.", "From 0.96 eV to 1.12 eV, ε₁ is negative for one polarisation and positive for another. But to count as hyperbolic it has to be larger in size than ε₂ in both, and no such range is 0.05 eV wide. Within that stretch it comes nearest at 1.04 eV, where ε is −15 + 69i across c and 4.5 + 55i along c."]}, "run_times": {"this_property": ["r²SCAN single point with independent-particle optics (6 atoms, 9×9×9 k-mesh, 68 bands, k·p interpolation between the k-points): 55 s on 4 vCPUs (AMD EPYC)."]}}